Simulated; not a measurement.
{"what": "The passage of one Sn atom through monolayer 1H-MoTe₂ with one Te vacancy in the upper face.", "series": ["Metals through monolayer 1H-MoTe₂ with one Te vacancy in the upper face (the metal changes)", "Sn through openings in monolayer 1H-MoTe₂ (the opening changes)", "Sn through sheets with one chalcogen vacancy in the upper face (the sheet changes)"], "method": "Plane-wave PAW DFT in our DFT code, with a smooth cutoff about 450 eV, Gaussian smearing of 0.01 eV, a dipole correction and a search for lower electronic states at each minimum and top. Structures, and every value that names no other method, are from r²SCAN+rVV10 on Γ alone, at its own lattice constant. The values of HSE06+rVV10, rev-vdW-DF2, RPBE are single points at those structures, and not their own minima or saddles. HSE06's rVV10 has our DFT code's own fitted damping. RPBE has no dispersion. Each value under energies includes the change that r²SCAN+rVV10 gave on a Γ-centred 3×3 k-mesh. The periodic cell is neutral, with one guest, and the sheet free-standing, with no substrate, metal film or field. Energies are static, with no zero-point or thermal terms, and with collinear spin and no spin–orbit coupling.", "search": "The learned potential PET-MAD-S 1.6 proposed the structures: it dropped the atom on up to ten spots of each face (or of one, where they're alike) and put it at 16 random places in the sheet, all within 2.6 Å of the defect's middle, and relaxed 14 ways through, of which 2 had their minima relaxed in DFT. The minima and tops given here were then relaxed in r²SCAN+rVV10, with every atom free and the cell fixed, the tops by a climbing elastic band. The atom was also dropped into the widest channel in r²SCAN+rVV10 itself. The path is the lowest over all those hops, which may be joined through copies by symmetry. Hops that looked far lower than the highest weren't climbed. No path was tried on which the atom stays behind in place of one of the sheet's, so a lower route may exist.", "lab_check": "The barriers are unchecked, as we found no measured one for a metal's passage through a known opening. Against related measurements, mostly on supported sheets or bulk crystals, r²SCAN+rVV10 missed two of our marks. Taking a top under the free atom's energy plus 0.3 eV as passable, it gave 4 of 5 reported outcomes (3 of them inferred with DFT's help), but not the only one that was blocked, Au at bilayer silica. For K on graphene it gave a binding 46% (0.46 eV) stronger, and a height just over 7% lower, than those on graphite, against marks of 25% and 7%. It met our marks on 6 bond lengths in graphene's holes (1.2% off on average; 4 are EXAFS fits of N-doped carbon powders) and on adatoms' sites and magnetism (5 of 6 right, but not Co's site).", "known_errors": "The search can miss a lower path or minimum. A second one, with other random starts and twice the effort, moved 5 of 58 random cases' barriers by over 0.1 eV: one down by 0.4 eV (53%), and four up by 8 to 14%. Another learned potential led DFT to a barrier over 0.1 eV lower in 2 of 27 (by 4 to 5%), and to such a deeper minimum in 1 of 28 (by 7% of its binding). Cells about twice as large moved 10 barriers by 0.05 eV on average (1.5% of their mean, but 45% of the smallest), and their binding energies by up to 7%, though the cases that depend most on the k-mesh weren't among them. In 4 cases VASP, on the same structures, differed by up to 0.02 eV in the barrier (at most 8%) and up to 0.13 eV in the binding energy (29% of that one).", "definitions": "A minimum counts if the guest has pulled none of the sheet's atoms from its place and lies within 3.4 Å of the defect's axis, or else only where no other was found. A landing is the lowest such one that an atom dropped from that side relaxed into, which can lie within the sheet, or at which the proposed paths stopped at over 2.3 Å from the middle on that side, if the way from there has the same top. A barrier is the path's top over that landing, so it leaves out the energy to get away again afterwards. The binding energy is the free atom's and the empty sheet's, less that of the deepest minimum that counts, which needn't lie on the path. A height is over the sheet's middle plane, as that lies about the atom. The solid metal is β-Sn.", "empty_sheet": {"cell": "Mo21Te41", "unstrained_lattice_constant_A": 3.54, "faces_are_alike": false, "widest_straight_channel_radius_to_the_nuclei_A": 1.93, "cell_moment_muB": {"r²SCAN+rVV10": 0.0, "HSE06+rVV10": 0.0, "rev-vdW-DF2": 0.0, "RPBE": 0.0}, "highest_filled_and_lowest_empty_level_from_the_upper_vacuum_eV": {"r²SCAN+rVV10": [-5.1, -4.12], "HSE06+rVV10": [-5.35, -3.97]}, "about": "This is the lowest form that was found from starts near the plain cut. One whose atoms have hopped to other sites could be lower.", "largest_move_as_the_opening_relaxed_A": 0.22}, "free_atom_moment_muB": {"r²SCAN+rVV10": 2.0, "HSE06+rVV10": 2.0, "rev-vdW-DF2": 2.0, "RPBE": 2.0}, "outcome": "In r²SCAN+rVV10 the cell's moment is 2 μB at the upper landing and 0 at the top, so the barrier assumes that the spin changes freely on the way.", "energies": {"barrier_from_above_eV": {"r²SCAN+rVV10": 4.43, "HSE06+rVV10": 4.34, "rev-vdW-DF2": 4.29, "RPBE": 4.26}, "barrier_from_below_eV": {"r²SCAN+rVV10": 1.97, "HSE06+rVV10": 1.91, "rev-vdW-DF2": 1.77, "RPBE": 1.92}, "binding_energy_eV": {"r²SCAN+rVV10": 3.88, "HSE06+rVV10": 4.32, "rev-vdW-DF2": 3.7, "RPBE": 2.9}, "top_over_the_free_atom_eV": {"r²SCAN+rVV10": 0.56, "HSE06+rVV10": 0.02, "rev-vdW-DF2": 0.59, "RPBE": 1.36}, "deepest_minimum_over_the_solid_metal_eV": {"r²SCAN+rVV10": -0.49}, "top_over_the_solid_metal_eV": {"r²SCAN+rVV10": 3.95}, "deepest_minimum_over_an_adatom_on_the_perfect_sheet_eV": {"r²SCAN+rVV10": -2.67, "HSE06+rVV10": -3.09, "rev-vdW-DF2": -2.52, "RPBE": -2.2}, "top_over_an_adatom_on_the_perfect_sheet_eV": {"r²SCAN+rVV10": 1.76, "HSE06+rVV10": 1.25, "rev-vdW-DF2": 1.77, "RPBE": 2.06}}, "agreement": {"barrier_from_above": "The 4 functionals span 0.17 eV (4% of r²SCAN+rVV10's value), and agree on the sign.", "binding_energy": "The 4 functionals span 1.42 eV (37% of r²SCAN+rVV10's value), and agree on the sign.", "top_over_the_free_atom": "The 4 functionals span 1.34 eV (239% of r²SCAN+rVV10's value), and agree on the sign."}, "rates": {"about": "log₁₀ of the passages a second of an atom at the upper landing, by Arrhenius's law with an assumed, and not calculated, attempt frequency of 10¹³ per second. It leaves out getting away on the far side, and the atom's leaving by easier ways.", "at_100_C": {"r²SCAN+rVV10": -46.8, "HSE06+rVV10": -45.6, "rev-vdW-DF2": -44.9, "RPBE": -44.5, "spread_in_decades": 2.3}, "at_400_C": {"r²SCAN+rVV10": -20.2, "HSE06+rVV10": -19.5, "rev-vdW-DF2": -19.1, "RPBE": -18.9, "spread_in_decades": 1.3}}, "landing_from_above": {"height_A": 2.24, "nearest_neighbours_A": {"Mo": [2.95, 2.95, 2.95]}, "guest_hirshfeld_moment_muB": 0.21, "guest_bader_charge_e": 0.2, "largest_move_of_a_sheet_atom_A": 0.11, "cell_moment_muB": {"r²SCAN+rVV10": 2.0, "HSE06+rVV10": 2.0, "rev-vdW-DF2": 2.0, "RPBE": 2.0}, "highest_filled_and_lowest_empty_level_from_the_upper_vacuum_eV": {"r²SCAN+rVV10": [-5.08, -4.51], "HSE06+rVV10": [-5.37, -4.4]}}, "landing_from_below": {"height_A": -3.5, "nearest_neighbours_A": {"Te": [2.87, 2.88, 2.88]}, "guest_hirshfeld_moment_muB": 0.02, "guest_bader_charge_e": 0.65, "largest_move_of_a_sheet_atom_A": 0.25, "cell_moment_muB": {"r²SCAN+rVV10": 2.0, "HSE06+rVV10": 2.0, "rev-vdW-DF2": 2.0, "RPBE": 2.0}, "highest_filled_and_lowest_empty_level_from_the_upper_vacuum_eV": {"r²SCAN+rVV10": [-4.71, -4.04], "HSE06+rVV10": [-5.05, -3.96]}}, "top_of_the_path": {"height_A": -2.05, "nearest_neighbours_A": {"Te": [2.66, 2.69, 2.77], "Mo": [2.69]}, "guest_hirshfeld_moment_muB": 0.0, "guest_bader_charge_e": 0.39, "sheet_bonds_opened": ["Mo–Te from 2.68 to 3.23 Å", "Mo–Te from 2.71 to 4.66 Å"], "sheet_bonds_made": ["Mo–Te from 4.31 to 3.06 Å", "Mo–Te from 4.35 to 3.05 Å", "Mo–Mo from 3.50 to 2.78 Å"], "largest_move_of_a_sheet_atom_A": 1.22, "cell_moment_muB": {"r²SCAN+rVV10": 0.0, "HSE06+rVV10": 0.0, "rev-vdW-DF2": 0.0, "RPBE": 0.0}, "highest_filled_and_lowest_empty_level_from_the_upper_vacuum_eV": {"r²SCAN+rVV10": [-4.88, -4.37], "HSE06+rVV10": [-5.16, -4.34]}, "energy_of_bending_the_sheet_alone_eV": 4.05}, "path": {"about": "From above to below, in r²SCAN+rVV10, without the finer mesh. Energies count from the landing from above, and the images' include the smearing's entropy.", "steps": [{"minimum_eV": 0.0, "height_A": 2.24, "nearest_neighbours_A": {"Mo": [2.95, 2.95, 2.95]}}, {"hop": "climbed", "top_eV": 4.32, "images_height_A": [2.24, 2.32, 1.1, 0.39, -0.42, -1.03, -2.05, -3.73, -3.5], "images_eV": [0.0, 2.05, 1.86, 1.87, 2.87, 3.5, 4.32, 3.12, 2.42], "images_cell_moment_muB": [2.0, 2.0, 0.0, 0.0, 0.0, 0.0, 0.0, 0.0, 2.0], "its_dips_relaxed": [{"minimum_eV": 1.86, "height_A": 1.12, "nearest_neighbours_A": {"Mo": [2.65, 2.67], "Te": [2.82]}}]}, {"minimum_eV": 2.42, "height_A": -3.5, "nearest_neighbours_A": {"Te": [2.87, 2.88, 2.88]}}], "crosses_this_far_from_the_axis_A": 1.8, "higher_paths_tops_eV": [4.44]}, "structures": {"about": "Cartesian positions in Å, from r²SCAN+rVV10, of the guest and of 24 of the sheet's atoms about its way.", "cell": [[15.928, 3.065, 0.0], [-10.619, 12.261, 0.0], [0.0, 0.0, 18.0]], "empty": ["Mo -1.62 0.94 -0.09", "Te 0.00 0.00 -2.02", "Te -1.71 2.95 1.76", "Te -1.78 3.03 -1.82", "Mo 3.49 -2.02 -0.03", "Te 5.26 -3.04 1.79", "Mo 1.62 0.93 -0.09", "Te 3.41 0.00 1.76", "Te 3.51 0.03 -1.82", "Mo 0.00 4.03 -0.03", "Te 1.71 2.94 1.76", "Te 1.78 3.02 -1.81", "Mo 5.28 1.02 0.01", "Mo 3.53 4.06 0.02", "Te 5.30 3.05 1.82", "Te 5.32 3.07 -1.76", "Mo -3.49 -2.02 -0.03", "Te -1.70 -2.95 1.76", "Te -1.73 -3.06 -1.82", "Te -3.40 0.01 1.76", "Te -3.51 0.03 -1.81", "Mo -0.01 -1.87 -0.09", "Te 1.69 -2.94 1.76", "Te 1.72 -3.06 -1.81"], "landing_from_above": ["Sn 0.00 0.00 2.14", "Mo -1.70 0.98 -0.06", "Te 0.00 0.00 -1.91", "Te -1.74 3.00 1.78", "Te -1.78 3.06 -1.82", "Mo 3.51 -2.03 -0.01", "Te 5.29 -3.05 1.79", "Mo 1.70 0.98 -0.07", "Te 3.47 0.00 1.78", "Te 3.54 0.01 -1.82", "Mo 0.00 4.05 -0.01", "Te 1.74 3.00 1.78", "Te 1.78 3.06 -1.82", "Mo 5.29 1.01 0.00", "Mo 3.53 4.07 0.01", "Te 5.30 3.06 1.80", "Te 5.31 3.07 -1.77", "Mo -3.51 -2.03 -0.01", "Te -1.73 -3.01 1.78", "Te -1.76 -3.07 -1.82", "Te -3.46 0.00 1.78", "Te -3.54 0.01 -1.82", "Mo -0.01 -1.96 -0.07", "Te 1.73 -3.00 1.78", "Te 1.76 -3.07 -1.82"], "landing_from_below": ["Sn 1.76 1.02 -3.70", "Mo -1.76 1.10 -0.13", "Te -0.14 -0.08 -1.87", "Te -1.72 3.00 1.79", "Te -1.83 3.12 -1.89", "Mo 3.50 -2.10 -0.05", "Te 5.27 -3.05 1.80", "Mo 1.76 1.02 -0.28", "Te 3.38 0.01 1.65", "Te 3.69 -0.10 -1.88", "Mo -0.07 4.09 -0.05", "Te 1.70 2.92 1.65", "Te 1.76 3.25 -1.88", "Mo 5.31 1.05 -0.02", "Mo 3.56 4.07 -0.02", "Te 5.27 3.04 1.81", "Te 5.35 3.09 -1.81", "Mo -3.51 -2.03 0.01", "Te -1.68 -2.97 1.77", "Te -1.79 -3.12 -1.81", "Te -3.41 0.03 1.77", "Te -3.59 0.01 -1.81", "Mo 0.07 -2.09 -0.13", "Te 1.73 -2.99 1.79", "Te 1.79 -3.15 -1.89"], "top_of_the_path": ["Sn 1.85 0.82 -2.36", "Mo -1.82 0.69 -0.12", "Te -0.58 -0.35 -2.35", "Te -1.54 2.79 1.72", "Te -1.63 2.97 -1.67", "Mo 3.58 -2.14 -0.25", "Te 5.21 -3.02 1.75", "Mo 0.62 1.63 -0.11", "Te 2.97 0.21 1.01", "Te 4.23 -0.36 -2.28", "Mo 0.06 4.34 0.07", "Te 1.79 3.17 1.80", "Te 1.83 3.55 -1.91", "Mo 5.35 1.06 -0.15", "Mo 3.65 4.18 0.01", "Te 5.28 2.98 1.80", "Te 5.38 3.14 -1.83", "Mo -3.53 -2.08 0.00", "Te -1.68 -2.96 1.77", "Te -1.89 -3.25 -1.86", "Te -3.44 -0.08 1.87", "Te -3.72 -0.06 -1.85", "Mo -0.15 -2.04 -0.26", "Te 1.71 -2.88 1.60", "Te 1.73 -3.17 -1.93"]}, "run_times": ["relaxation with r²SCAN+rVV10 in our DFT code (3 atoms): 9 s on 8 vCPUs (AMD EPYC).", "starting structures, relaxed by the learned potential PET-MAD-S 1.6 (62 atoms): 33 s on 4 vCPUs (AMD EPYC).", "r²SCAN+rVV10 relaxations in our DFT code, with searches for lower electronic states, 24 runs (62 to 63 atoms): 121 to 2,816 s each on 16 vCPUs (AMD EPYC, AMD EPYC 9755, Intel Xeon).", "a search for resting places and paths, by the learned potential PET-MAD-S 1.6 (63 atoms): 743 s on 8 vCPUs (Intel Xeon).", "r²SCAN+rVV10 climbing elastic band in our DFT code, with a search for lower electronic states at its top, 2 runs (63 atoms): 4,589 to 4,908 s each on 16 vCPUs (Intel Xeon).", "single points in our DFT code, with searches for lower electronic states, by r²SCAN+rVV10, rev-vdW-DF2, RPBE, 5 runs (1 to 63 atoms): 136 to 2,374 s each on 16 vCPUs (AMD EPYC, AMD EPYC 9755, Intel Xeon).", "HSE06+rVV10 single point in our DFT code, started from r²SCAN+rVV10's, with searches for lower electronic states, 3 runs (63 atoms): 54 to 124 s each on one H100.", "single points in our DFT code, with searches for lower electronic states, by r²SCAN+rVV10 (62 atoms): 2,404 s on 16 vCPUs (Intel Xeon).", "HSE06+rVV10 single point in our DFT code, started from r²SCAN+rVV10's, with searches for lower electronic states, 2 runs (1 to 62 atoms): 23 to 49 s each on one H200.", "r²SCAN+rVV10 relaxation of the solid metal in our DFT code (2 atoms): 20 s on 8 vCPUs (AMD EPYC)."]}